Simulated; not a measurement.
{"formula": "Pu2OBr3", "space_group": "C2/m", "property": "magnetic ground state among collinear orders", "method": {"name": "r²SCAN+rVV10", "program": "dft", "known_error": "On compounds of Ce, Yb and the actinides in our tests, it told rightly whether a magnet has a net moment or is an antiferromagnet in 29 of 41, and gave moments to 30 of 43 that have no magnetic order."}, "notes": ["The moments are spins alone, and a site's is that within a sphere whose radius is about 0.4 of its atom's shortest bond.", "A label such as Pu1 counts that element's sites, in the structure's order.", "The values with spin–orbit coupling rest on a further run, with no atom moved and the spins started along c. All the others leave it out. A small change in an actinide's spin doesn't show that the coupling matters little.", "A partly filled 5f shell has several states in r²SCAN, and a calculation can end in one that is up to 0.1 eV per atom above the lowest, with another gap and another ranking of the magnetic orders.", "The moments on plutonium are the spins alone, without the orbital moment, which opposes the spin and is usually as large or larger. The real moments on plutonium, and their order, may be quite different, or they may vanish. With five 5f electrons plutonium's real moment is about 1 μB at most, and with six it is zero, so a larger spin here doesn't mean a larger real moment.", "r²SCAN puts the filled 5f levels of plutonium too high and the empty ones too low, so the real gap may be much wider than r²SCAN's, as it was by 1.5 to 2 eV in our tests of three dioxides."], "caution": "Some of these results are doubtful; see the notes after them.", "values": {"magnetic_order": "antiferromagnetic", "kind_of_order_is_decided_in_this_method": true, "net_moment_μB_per_formula_unit": 0.0, "site_moments_μB": {"Pu1": [4.54, -4.54], "Pu2": [4.62, -4.62], "O": [0.04, -0.04]}, "with_spin_orbit": {"sizes_of_spin_moments_μB": {"Pu": 4.39}}, "without_it_on_the_same_k_points": {"sizes_of_spin_moments_μB": {"Pu": 4.58}}}, "structure": {"cell": {"a": 16.485, "b": 3.998, "c": 10.832, "beta": 118.77}, "sites": [["Pu", "4i", 0.0858, 0, 0.444], ["Pu", "4i", 0.3687, 0, 0.2144], ["O", "4i", 0.0744, 0, 0.6506], ["Br", "4i", 0.1598, 0, 0.0113], ["Br", "4i", 0.2674, 0, 0.3796], ["Br", "4i", 0.4494, 0, 0.7813]], "relaxed_in": "r²SCAN+rVV10", "starting_structure": "a calculated one from the Alexandria database"}, "ground_state": {"method": "r²SCAN+rVV10", "program": "dft", "energy_above_hull_meV_per_atom": 11}, "notes_on_the_results": {"notes": ["By their coarse meshes of k-points, the list's energies can be several meV off.", "The crystal's strongest bonds, judged by their lengths, formed layers before its relaxation, and now form a three-dimensional network.", "Spins are opposed in all of the Pu1–Pu1 pairs at 3.57 Å and in none of the Pu1–Pu2 pairs at 3.80 Å. The spins form alternating (1 0 −1) layers, 2.2 to 3.1 Å apart. The pairs that Br bridges at over 140° are Pu–Br–Pu at 6.25 Å (159°), all parallel.", "This is the lowest state found from 31 collinear starts. The list's distances and energies, per Pu, are from rougher runs with fewer k-points, on the structure relaxed from parallel spins. With the two compared states relaxed and with the full k-points, this state lies 13.4 meV per Pu below parallel spins. The list leaves out further states, from −6.9 up. In the list, the state at 0 is a metal."]}}